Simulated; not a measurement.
{"formula": "CdSiN2", "space_group": "I-42d", "property": "electronic permittivity and Born charges", "method": {"name": "HSE06 perturbation theory, with the ions held, on the structure from r²SCAN", "program": "dft", "known_error": "In our tests of HSE06 on 19 crystals without moments, the electronic permittivity was typically 2% from the measured one, and at worst 35% too low."}, "notes": ["The indices and the reflectance, at normal incidence, hold well below the gap and above the vibrations, and the polarisability is by Clausius and Mossotti's relation. A single permittivity is a mean over directions, and the single index and the reflectance follow from the mean electronic permittivity. The principal indices are listed lowest first, and the birefringence is their spread.", "Tensors have x along a and y in the plane of a and b, and a Born tensor is that of the atom at its site's listed position, with a row for each direction of the field.", "The structure's stability wasn't tested in HSE06.", "The remaining notes are on the crystal's structure and ground state.", "The gap in r²SCAN is typically 20 to 30% too narrow, by our tests."], "values": {"electronic_permittivity": 5.11, "refractive_index": 2.26, "principal_refractive_indices": [2.221, 2.279, 2.279], "birefringence": 0.057, "reflectance_below_the_gap": 0.149, "electronic_polarisability_Å3_per_formula_unit": 6.49, "electronic_permittivity_tensor": [[5.19, 0, 0], [0, 5.19, 0], [0, 0, 4.93]], "born_charges_e": [{"site": "Cd", "mean": 2.23, "tensor": [[2.32, -0.08, 0], [0.08, 2.32, 0], [0, 0, 2.05]]}, {"site": "Si", "mean": 3.26, "tensor": [[3.26, 0.27, 0], [-0.27, 3.26, 0], [0, 0, 3.25]]}, {"site": "N", "mean": -2.75, "tensor": [[-2.59, 0, 0], [0, -3.0, 0.64], [0, 0.57, -2.65]]}]}, "structure": {"cell": {"a": 4.801, "c": 8.165}, "sites": [["Cd", "4a", 0, 0, 0], ["Si", "4b", 0, 0, 0.5], ["N", "8d", 0.3429, 0.25, 0.125]], "relaxed_in": "r²SCAN", "starting_structure": "a calculated one from the Alexandria database"}, "ground_state": {"method": "r²SCAN", "program": "dft", "energy_above_hull_meV_per_atom": 23, "magnetic_order": "none"}, "notes_on_the_results": {"notes": ["The remaining notes are on the crystal's structure and ground state.", "Another structure of this formula, one from the Materials Project in space group Pna2_1, lies 6 meV per atom below the crystal."]}, "run_times": {"this_property": ["HSE06 single point (8 atoms, 75 k-points): 9 s on 16 vCPUs (AMD EPYC).", "HSE06 DFPT permittivity and Born charges with their ground state, 2 runs (8 atoms): 3.3 min (75 k-points) and 6.8 min (6×6×6 k-mesh, 6×6×6 k-mesh for the field's response in a reduced basis, 3×3×3 k-mesh for the exact exchange in that response) on 16 vCPUs (AMD EPYC).", "Together these used 2.7 vCPU-hours."]}}